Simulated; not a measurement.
{"formula": "FeGa3", "space_group": "P4_2/mnm", "property": "orbital make-up of the electronic states", "method": {"name": "r²SCAN, with Löwdin's projections of the states", "program": "our DFT code", "known_error": "In our tests on 61 crystals, our DFT code and VASP agreed within 0.05 eV on a centre and 1 point on a share nine times in ten, but another choice of orbitals often changes a share by 10 to 60% of itself, and typically moves a centre by 0.1 eV, or by 0.3 for an early metal's d and 0.7 for a metal's p."}, "notes": ["Our DFT code projects the states on free atoms' orbitals, made orthogonal by Löwdin's method, and our own script averages over energy, so counts and shares are approximate.", "A shell's centre is the mean energy of the middle 80% of its filled states, over all its element's atoms, and its marks are the means around their 10% and 90% points. Its count includes its share of the bonds, so a formally empty shell has one too.", "Energies are from the valence-band top, and states are counted down to −12 eV, or −17 for Ga 4s and Ga 4p. A shell may have gaps between its marks, so its centre is a mean and needn't be a level. Weight in a distant band can pull a mark far out, and the centre too.", "The shares of the highest filled and the lowest empty state are means over any states that are degenerate with them. Those within 0.3 eV can differ, since a flatter band nearby can outweigh that state.", "The rest of the states lies in shells that aren't named, such as most elements' outer s, or in no orbital, as between the atoms. Most metals' empty p shells aren't projected on, so their neighbours' counts and shares take in part of that weight.", "The remaining notes are on the crystal's structure and ground state.", "In an intermetallic compound, boride, carbide or silicide of a transition metal, the gap in r²SCAN can be too wide as well as too narrow."], "values": {"filled_shells": {"Fe 3d": {"electrons_per_atom": 7.1, "centre_eV": -1.31, "lower_mark_eV": -3.2, "upper_mark_eV": -0.3}, "Ga 4s": {"electrons_per_atom": 1.1, "centre_eV": -5.88, "lower_mark_eV": -9.6, "upper_mark_eV": -2.2}, "Ga 4p": {"electrons_per_atom": 2.0, "centre_eV": -3.6, "lower_mark_eV": -8.5, "upper_mark_eV": -0.7}}, "shares_within_0.3_eV_of_the_valence_band_top_percent": {"Fe 3d": 73, "Ga 4p": 23, "Ga 4s": 3, "the rest": 2}, "shares_within_0.3_eV_of_the_conduction_band_bottom_percent": {"Fe 3d": 64, "Ga 4p": 31, "Ga 4s": 3, "the rest": 1}, "shares_of_the_highest_filled_state_percent": {"Fe 3d": 54, "Ga 4p": 31, "Ga 4s": 12, "the rest": 3}, "shares_of_the_lowest_empty_state_percent": {"Fe 3d": 49, "Ga 4p": 46, "Ga 4s": 4, "the rest": 2}}, "structure": {"cell": {"a": 6.185, "c": 6.495}, "sites": [["Fe", "4f", 0.157, 0.157, 0], ["Ga", "4c", 0, 0.5, 0], ["Ga", "8j", 0.3447, 0.3447, 0.2637]], "relaxed_in": "r²SCAN", "starting_structure": "a measured one from the Crystallography Open Database"}, "ground_state": {"method": "r²SCAN", "program": "our DFT code", "energy_above_hull_meV_per_atom": 0, "magnetic_order": "none"}, "run_times": {"this_property": ["Our DFT code, r²SCAN single point with density of states (16 atoms, 5×5×5 k-mesh, 9×9×9 k-mesh for the density of states): 23 s on 16 vCPUs (Intel Xeon)."]}}